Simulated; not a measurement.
{"formula": "Cu2O", "space_group": "Pn-3m", "property": "a dopant's or impurity's charge states, levels and formation energy", "of": {"defect": "interstitial F"}, "series": ["Guests between the atoms in Cu2O (Pn-3m)", "F between the atoms in different crystals"], "results": {"r²SCAN": {"method": {"name": "r²SCAN supercell at one k-point, searched from several starting structures in PBEsol, corrected for its size, and set against HSE06's band edges, with the energies of the states that are stable or nearly so from a larger supercell of 120 atoms", "program": "VASP 6.6.1 for the supercells and the alignment of the band edges, and our DFT code for the host's permittivities, gap in HSE06 and competing phases, with our own scripts for the search, the relaxations and the size correction", "known_error": "As it's run here, against 10 measured levels of interstitials (all in Si or Ge), this method was 0.08 eV off on average, or 7% of the gap (18% at worst), where guessing mid-gap is 27% off. Any that it didn't find in the gap (2) count as at its edge. That passed our mark. The tests of the method as it's run here weren't blind: the calculation, and our rules for which values count, were refined after results on those cases had been seen, though nothing was fitted to them. Localised holes have come out as much as 0.8 eV too deep, which for Zn in Ga₂O₃ was 108% of the measured depth. Formation energies were checked only for 8 interstitial 3d metals in Si, and were 0.43 eV (16%) from measured ones on average, and mostly too low.", "formation_energies": "They are VASP's, all raised by 0.06 eV, which is our DFT code's difference from it on single points at a charge of −1, each with its own elements. That is because VASP's PAW files here are lighter."}, "values": {"host_band_gap_in_HSE06_eV": 2.03, "stable_charges": [0, -1], "further_charges_may_be_stable": true, "transition_levels": [{"charges": "0/-1", "rests_on": "the carrier's orbital in the distorted cell without it, which avoids self-interaction", "above_valence_band_eV": 0.6, "below_conduction_band_eV": 1.43, "kind": "hole localised at the defect"}], "formation_energy_with_fermi_level_at_valence_band_top_eV": {"0": 1.28, "-1": 1.88}, "formation_energy_with_fermi_level_in_mid_gap_eV": 0.86, "growth_for_these_energies": {"favours_the_defect": "most", "chemical_potentials_from_elements_at_0_K_eV": {"F": -2.8}, "in_equilibrium_with": ["the phases into which the crystal would decompose, in its place", "elemental Cu", "solid CuO from the Materials Project", "solid Cu₂OF₂ from our own calculations"]}, "unpaired_electrons": {"0": 1, "-1": 0}}, "bader_charges": {"method": "Bader's partition of r²SCAN's density in our DFT code, on VASP's structures and spins, in units of e. They are usually much smaller than formal charges.", "by_the_cell's_charge": {"−1": {"guest": -0.81, "nearest_neighbours": [{"element": "Cu", "count": 4, "mean_charge": 0.65, "in_the_perfect_crystal": 0.57}, {"element": "O", "count": 2, "mean_charge": -1.14, "in_the_perfect_crystal": -1.15}]}}}, "second_code": {"method": "Our DFT code repeated the stable states in r²SCAN as single points on VASP's structures and spins, with its own PAW files and its own energies of the elements. It then searched each for a lower electronic state, with the spin free and the atoms held. The structures, the band edges, any change in a larger supercell and any hydrogen-like estimate are taken from the first calculation, so those aren't checked. For a localised carrier only the closed shell at its structure was repeated, since its energy is taken from that.", "levels_above_valence_band": {"(0/−1)": {"VASP_eV": 0.6, "dft_eV": 0.58, "difference_as_percent_of_the_gap": -0.8}}, "formation_energy_from_the_elements_in_mid_gap": {"VASP_eV": -2.0, "dft_eV": -1.94, "difference_as_percent": 3.0}, "search_by_charge": {"−1": "It found no state more than 0.05 eV lower."}}}, "HSE06": {"method": {"name": "HSE06 supercell at one k-point, with the atoms relaxed from where r²SCAN left them after a search in PBEsol, and corrected for its size, with r²SCAN's changes of energy in a larger supercell of 120 atoms", "program": "Our DFT code, after the semilocal runs in VASP 6.6.1, with our own scripts for the search, the relaxations and the size correction", "known_error": "As it's run here, against 9 measured levels of interstitials (all in Si or Ge), this method was 0.13 eV off on average, or 12% of the gap (28% at worst), where guessing mid-gap is 26% off. Any that it didn't find in the gap (2) count as at its edge. That missed our pass mark, since it lacked over a fifth of the levels. It gave no value for 1 more. The tests of the method as it's run here weren't blind: the calculation, and our rules for which values count, were refined after results on those cases had been seen, though nothing was fitted to them. It usually binds a localised hole less deeply than the study in r²SCAN does."}, "values": {"host_band_gap_eV": 2.03, "stable_charges": [0, -1], "further_charges_may_be_stable": true, "transition_levels": [{"charges": "0/-1", "above_valence_band_eV": 0.82, "below_conduction_band_eV": 1.22}], "capture_of_a_carrier": {"charge_before": 0, "captures": "electron", "zero_phonon_line_eV": 1.22, "relaxation_energy_eV": 0.25, "mean_phonon_energy_meV": 57, "huang_rhys_factor": null, "classical_barrier_to_nonradiative_capture_eV": 0.94, "emission_peak_if_radiative_eV": 0.97, "emission_width_at_300_K_eV": 0.31}}}, "DD-RSH-CAM": {"method": {"name": "DD-RSH-CAM supercell at one k-point, with the atoms relaxed from where r²SCAN left them after a search in PBEsol, and corrected for its size, with r²SCAN's changes of energy in a larger supercell of 120 atoms", "program": "Our DFT code, after the semilocal runs in VASP 6.6.1, with our own scripts for the search, the relaxations and the size correction", "known_error": "As it's run here, against 9 measured levels of interstitials (all in Si or Ge), this method was 0.23 eV off on average, or 20% of the gap (54% at worst), and mostly too high, where guessing mid-gap is 26% off. Any that it didn't find in the gap (2) count as at its edge. That missed our pass mark, since it lacked over a fifth of the levels. It gave no value for 1 more. The tests of the method as it's run here weren't blind: the calculation, and our rules for which values count, were refined after results on those cases had been seen, though nothing was fitted to them. Localised holes have come out over 1 eV too deep, which for Li in MgO is over 150% of the measured depth."}, "values": {"host_band_gap_eV": 2.34, "stable_charges": null, "transition_levels": [{"charges": "0/-1", "above_valence_band_eV": null, "below_conduction_band_eV": null}]}}}, "agreement": "The functionals r²SCAN and HSE06 agree that this defect can turn negative (an acceptor level), and that it is stable at a charge of 0 and −1. A level counts here however deep it is, and needn't dope the crystal. Further charges may be stable in each. The defect has no settled list of charges in DD-RSH-CAM. The one level that can be compared is (0/−1): r²SCAN and HSE06 put it 30% and 40% of the way up their gaps, and differ by 10% of the gap. Levels that aren't settled in DD-RSH-CAM are left out of this comparison, and may differ more. These results aren't independent: the hybrids start from r²SCAN's structures and spins, or from each other's, and try no other charge, and r²SCAN takes HSE06's band edges.", "formation_energy_from_the_elements_in_mid_gap": {"about": "The guest comes from its element at 0 K, and any atom that it replaces returns to its own, so no compound limits their chemical potentials. The Fermi level is in the middle of HSE06's gap, and each method has its own lowest charge there. The elements have r²SCAN's structures and magnetic orders in each method, but for weak moments and moves worth under 0.05 eV, and any change that r²SCAN found in a larger supercell is added in each. Unless it's noted otherwise, the r²SCAN and rev-vdW-DF2 values are VASP's, shifted by our DFT code's difference from it on single points in r²SCAN. The HSE06 value comes from the same code and supercells as its levels, with no dispersion forces. The rev-vdW-DF2 value comes from single points in VASP on r²SCAN's structures and spins, at each charge within 0.5 eV of the lowest in r²SCAN. HSE06's and rev-vdW-DF2's formation energies haven't been checked against measurements.", "r²SCAN": {"program": "VASP, shifted towards our DFT code", "charge": -1, "energy_eV": -1.94}, "HSE06": {"program": "our DFT code", "charge": -1, "energy_eV": -1.34, "by_charge_with_fermi_level_at_valence_band_top_eV": {"0": -1.15, "−1": -0.33}}, "rev-vdW-DF2": {"program": "VASP, shifted towards our DFT code", "charge": -1, "energy_eV": -1.7}, "agreement": {"on_the_sign": "they agree", "spread_eV": 0.6, "spread_as_percent_of_the_mean_size": 36}}, "explaining_quantities": {"about": "These are for the first supercell, and the charges that came out stable, except those whose energy is only an estimate. Each functional relaxes from the last one's structure, and stops once it's predicted to gain under 8 meV more (16 in r²SCAN, after its first step), so distances may be a few hundredths of an Å off its own minimum, or still the last one's. One k-point can split bonds that should be equal, by as much as 6% for a soft centre in a narrow gap, and so a splitting of that size doesn't show a real distortion. A guest's move off its site may be false too. Orbitals are Kohn–Sham ones at the supercell's one k-point, which misses the band edges, and count from that functional's own valence-band top with no correction for the cell's charge, so they aren't transition levels. The nearest atoms needn't all be bonded.", "host_band_edges_on_r²SCAN's_structure_with_the_mean_potentials_aligned": {"r²SCAN": {"valence_band_top_eV": 0.0, "conduction_band_bottom_eV": 0.79}, "HSE06": {"valence_band_top_eV": -0.82, "conduction_band_bottom_eV": 1.21}}, "host_static_permittivity_in_r²SCAN_principal_values": [9.2, 9.2, 9.2], "r²SCAN": {"moments_and_shares": "within VASP's atomic spheres", "by_charge": {"0": {"nearest_atoms_Å": {"Cu": [1.95, 2.12, 2.17, 2.29]}, "largest_move_of_a_host_atom_Å": 0.47, "percent_of_the_trapped_carrier_on_the_guest": 6}, "-1": {"nearest_atoms_Å": {"Cu": [2.11, 2.12, 2.12, 2.13], "O": [2.54, 2.57]}, "largest_move_of_a_host_atom_Å": 0.46, "the_cell's_moment_μB": 0, "highest_filled_orbital": {"eV": 0.2, "percent_on_the_guest": 4}, "lowest_empty_orbital": {"eV": 1.17, "percent_on_the_guest": 0}}}}, "HSE06": {"moments_and_shares": "Hirshfeld's and Voronoi's, in our DFT code", "by_charge": {"0": {"nearest_atoms_Å": {"Cu": [1.89, 2.13, 2.17, 2.28]}, "largest_move_of_a_host_atom_Å": 0.43, "the_cell's_moment_μB": 1, "moment_on_the_guest_μB": 0.07, "highest_filled_orbital": {"eV": -0.01, "percent_on_the_guest": 2}, "lowest_empty_orbital": {"eV": 1.17, "percent_on_the_guest": 6}}, "-1": {"nearest_atoms_Å": {"Cu": [2.09, 2.1, 2.1, 2.11], "O": [2.56, 2.57]}, "largest_move_of_a_host_atom_Å": 0.46, "the_cell's_moment_μB": 0, "highest_filled_orbital": {"eV": 0.22, "percent_on_the_guest": 4}, "lowest_empty_orbital": {"eV": 2.44, "percent_on_the_guest": 0}}}}, "DD-RSH-CAM": {"moments_and_shares": "Hirshfeld's and Voronoi's, in our DFT code", "by_charge": {"0": {"is_settled": false, "nearest_atoms_Å": {"Cu": [1.86, 2.12, 2.15, 2.25]}, "largest_move_of_a_host_atom_Å": 0.4, "the_cell's_moment_μB": 1, "moment_on_the_guest_μB": 0.04, "highest_filled_orbital": {"eV": 0.43, "percent_on_the_guest": 2}, "lowest_empty_orbital": {"eV": 2.98, "percent_on_the_guest": 1}}, "-1": {"is_settled": false, "nearest_atoms_Å": {"Cu": [2.07, 2.08, 2.08, 2.08], "O": [2.56, 2.57]}, "largest_move_of_a_host_atom_Å": 0.46, "the_cell's_moment_μB": 0, "highest_filled_orbital": {"eV": 0.23, "percent_on_the_guest": 4}, "lowest_empty_orbital": {"eV": 2.83, "percent_on_the_guest": 0}}}}}, "structure": {"host": {"relaxed_in": "r²SCAN", "relaxed_by": "our DFT code", "origin_choice": 2, "cell": {"a": 4.247}, "sites": [["Cu", "4b", 0, 0, 0], ["O", "2a", 0.25, 0.25, 0.25]], "starting_structure": "a measured one from the Crystallography Open Database"}, "defect_in_r²SCAN": {"supercell_vectors_Å": [[0.0, -4.247, -8.493], [-8.493, 0.0, 4.247], [-4.247, 8.493, 0.0]], "the_16_nearest_atoms_from_the_guest_by_charge_Å": {"0": [["Cu", 1.45, -1.02, -0.81], ["Cu", -1.46, 1.33, -0.75], ["Cu", -1.42, -0.91, 1.37], ["Cu", 1.44, 1.22, 1.3], ["O", 2.55, 0.1, 0.26], ["O", -2.53, 0.23, 0.36], ["O", 0.21, -1.99, -1.87], ["O", -0.16, 2.26, -1.75], ["O", -0.11, -1.9, 2.28], ["Cu", -0.97, -0.97, -2.86], ["O", 0.18, 2.25, 2.24], ["Cu", 0.92, 1.26, -2.85], ["Cu", -1.01, -2.99, -0.9], ["Cu", 0.99, -3.02, 1.33], ["Cu", 0.97, 3.35, -0.79], ["Cu", -3.39, -0.88, -0.79]], "-1": [["Cu", 1.47, 1.07, 1.08], ["Cu", -1.47, 1.12, -1.04], ["Cu", -1.42, -1.12, 1.1], ["Cu", 1.45, -1.14, -1.06], ["O", -2.54, 0.01, 0.07], ["O", 2.56, -0.06, 0.02], ["O", -0.15, 2.06, -2.01], ["O", -0.09, -2.07, 2.03], ["O", 0.22, 2.11, 2.04], ["O", 0.2, -2.13, -2.08], ["Cu", -0.89, 1.09, 3.09], ["Cu", 0.95, 1.06, -3.1], ["Cu", -0.96, -1.11, -3.08], ["Cu", -0.98, 3.14, 1.09], ["Cu", 1.0, -1.1, 3.14], ["Cu", 0.98, 3.16, -1.06]]}}}, "notes": {"on all the methods": ["Charges from +1 to −1 were calculated, in a supercell of 54 atoms whose images lie 9.5 Å apart. There, at one mean-value k-point, away from Γ, VASP relaxed 35 defect structures with PBEsol, and then, with r²SCAN, the best at each charge that the defect held. A relaxation stops, often at its first step in the second functional, once it is predicted to gain under 4 meV more in the first or 8 meV in the second (16 after its first step), and that gain is counted. One that runs out of steps may have up to 50 meV left. The size correction (after Kumagai and Oba) uses a static permittivity of 9.2. Of the structures in PBEsol, 24 began from random places, at charges of 0 and −1, and one of these came to no usable end. Where PBEsol left other forms near the best there, the lowest few were relaxed in r²SCAN too. That stage found no clearly lower state that is counted.", "Only its likeliest places and some random ones were calculated, so a lower one may have been missed.", "A guest that takes a host atom's site, and leaves that atom between the others, can count as this defect too, but the search often misses such forms. The values aren't compared with those of the two as separate defects, which may cost less.", "Only the nearest neighbours are listed, so longer bonds may be left out.", "Every value leaves out spin–orbit coupling, which in r²SCAN narrows the host's gap by 0.09 eV (11%).", "The host was relaxed with its symmetry kept. On a coarser k-mesh that both codes took, VASP's gap with the supercell's PAW files differs from our DFT code's in HSE06 by +0.007 eV (+0.4%), and in DD-RSH-CAM by +0.018 eV (+0.8%).", "DD-RSH-CAM's share of exact exchange comes from the electronic permittivity in r²SCAN, and wasn't made self-consistent. Fitted to the screening in the random-phase approximation on r²SCAN's bands, its inverse range is 1.37 Å⁻¹.", "The search can still miss a lower structure. In 91 settled defects of a random sample, twelve further random starting structures at each charge that they held lowered the least energy at some Fermi level by over 0.1 eV in 11, in r²SCAN's first supercell. The median of those falls was 0.4 eV (17% of the gap), and the largest 1.9 eV. Counting unstable charges too, 27 of 424 states fell by over 0.1 eV. This record's values include no such further random structures.", "To scale any error here, 0.1 eV is 4.9% of this crystal's gap in HSE06. The tests and other runs of ours that the methods' notes cite mostly used earlier builds of the programs."], "on r²SCAN": ["Aligned by the mean electrostatic potential, HSE06's valence-band top lies 0.82 eV below r²SCAN's, and its conduction-band bottom 0.42 eV above r²SCAN's, whose gap is 0.79 eV with the supercell's settings. Unless it is said below, a deep level stays put while those edges move, so its depth changes by that edge's shift.", "With r²SCAN, VASP also relaxed the states that are stable or nearly so in a larger supercell, of 120 atoms whose images lie 12.7 Å apart, and corrected them likewise. That changed their energies by +0.11 eV at 0, +0.10 eV at 0 with the hole trapped and 0.00 eV at −1. The results include those changes, while the structures and the relaxation that follows a capture are the first cell's. Any other charge takes the change of the nearest one that was repeated without a trapped carrier. Counting from the valence-band top, the first cell alone gave (0/−1) at 0.70 eV. A still larger cell might move (0/−1) by up to as much again, either way.", "At the level (0/−1) the hole is localised on a single Cu (one with 1 F and 2 O neighbours). Its energy is taken from the orbital that it empties, in the distorted cell with that orbital filled, since r²SCAN would spread it out, and moves with the valence-band top from r²SCAN to HSE06. It isn't known whether the defect can turn positive, since no starting structure put a second hole into the first one's distortion.", "At a charge of −1, it has 4 Cu at 2.12 Å and 2 O at 2.56 Å. At a charge of 0 the defect has the localised hole. 41% of its orbital is on one Cu, with 6% on another Cu nearby. The first Cu's 2 bonds to O, of 1.89 Å, lengthen by 0.01 Å, and its bond to F, of 2.13 Å, shortens by 0.18 Å.", "These energies put the crystal 34 meV per atom above its competing phases of other formulas, so it is taken as level with them, which narrows the chemical potentials' range or fixes them. From its element at 0 K, whatever else that would form, it costs 2.80 eV less.", "The following capture's numbers are only for information, and aren't settled, since the carrier is loosely trapped, and in an earlier test in GaN such a one's emission came out 0.8 eV too low, or 23% of its gap. At a charge of 0 the defect can capture an electron from the conduction-band bottom, which frees 1.43 eV. The atoms then move, by 2.6 amu^½ Å in mass-weighted distance, and give 0.14 eV to phonons, so the emission peaks at 1.29 eV. Of that relaxation, 0.03 eV is the correction for the cell's size, mostly for the ions' polarisation beyond it. The motion and its forces are only those within the cell. By the forces that set off that motion, the phonons' mean energy is 43 meV, and so the Huang–Rhys factor is 3.3. That makes the band 0.19 eV wide at half its height in the cold, and 0.23 eV at 300 K. The two states' parabolas cross 2.9 eV up, which is the classical barrier to capture without light. Any error in HSE06's gap passes into these energies.", "At a charge of +1 at least one starting structure didn't settle, or moved atoms too far out for this cell, and is left out.", "F₂ and O₂ are taken as no richer than at 1000 K and 1 bar, and all else is at 0 K. With the Fermi level less than 0.16 eV below the conduction-band bottom its energy is below zero, so it would form until it had pushed the Fermi level back.", "In GaN, two holes that spread as far over their neighbours as this one still came out about 0.2 eV too deep, or 6% of its gap, in the larger supercell.", "The chemical potentials rest on energies at 0 K in r²SCAN, by our DFT code, of the elements, the host and any competing phases, each relaxed within its symmetry and searched for lower magnetic states in small cells. Those phases were picked from lists of known and predicted crystals by earlier calculations and learned potentials' estimates, so one may have been missed. Unmeasured cells that seem to be only the host with a little of the guest weren't counted.", "The potentials depend on a compound of which our lists have no measured structure. If it isn't really so stable, the defect would usually cost less."], "on HSE06": ["Our DFT code then relaxed the perfect cell and four of the defect's structures in HSE06, on the same lattice. The perfect cell's atoms moved by up to 0.01 Å, which gained 0.01 eV, and the defect's structures were given the same moves beforehand. The valence-band top is the perfect cell's highest level, moved by HSE06's step from its k-point to the true top, and the gap of 2.0 eV is HSE06's by our DFT code.", "At each structure's end our DFT code searched for a lower electronic state, with the net spin free. The atoms were held in that search, so it can miss a state that is lower only once they have moved. For the states that count it found none more than 0.03 eV lower.", "With r²SCAN, VASP also relaxed the states that are stable or nearly so in a larger supercell, of 120 atoms whose images lie 12.7 Å apart, and corrected them likewise. That changed their energies by +0.10 eV at 0 and 0.00 eV at −1. HSE06 wasn't run in that cell, and its energies at those charges are given the same changes. A still larger cell might move a level by up to as much again, either way. Any other charge takes the change of the nearest one that was repeated without a trapped carrier. Where its own hole is spread and not trapped, that state takes the change of the one without it.", "As the Fermi level rises through the gap, the defect's charge goes from 0 to −1. (0/−1) lies 0.82 eV above the valence-band top and 1.22 eV below the conduction-band bottom. No positive state was found to be stable in the gap (but no starting structure put a second hole into the first one's distortion).", "Counting from the valence-band top, the study from r²SCAN's energies, in the same gap, has (0/−1) at 0.60 eV. That study's energy at a charge of 0 isn't plain r²SCAN's, whose self-interaction tends to spread a carrier. The trapped hole's energy is taken from its orbital, as calculated in the same structure without that carrier.", "At a charge of −1, it has 4 Cu at 2.10 Å. At a charge of 0, with one unpaired electron and 55% of the atoms' spin on one Cu, it has 4 Cu at 1.89 to 2.28 Å.", "The defect's own relaxation in HSE06 gained 0.08 eV at 0 and 0.05 eV at −1. With self-interaction taken out, the study in r²SCAN traps a hole 0.60 eV from the valence-band top, at a charge of 0. Methods can differ by half an eV or more on such a carrier, even on one structure.", "At a charge of 0 the defect can capture an electron from the conduction-band bottom, which frees 1.22 eV. The atoms then move, by 2.7 amu^½ Å in mass-weighted distance, and give 0.25 eV to phonons, so the emission peaks at 0.97 eV. Of that relaxation, 0.02 eV is the correction for the cell's size, mostly for the ions' polarisation beyond it. The motion and its forces are only those within the cell. By the forces that set off that motion, the phonons' mean energy is 57 meV. That makes the band 0.28 eV wide at half its height in the cold, and 0.31 eV at 300 K. The two states' parabolas cross 0.94 eV up, which is the classical barrier to capture without light. Any error in HSE06's gap passes into these energies. Stiff modes rule the phonons' mean energy, and far softer ones the atoms' motion, so that Huang–Rhys factor can't be trusted. This hybrid's light, as it's calculated here, wasn't checked against measurement.", "At a charge of +1 at least one starting structure didn't settle, or moved atoms too far out for this cell, and is left out.", "These further numbers aren't settled. A state at a charge of +1 isn't counted, since a carrier is held only weakly or loosely, and a distortion that wasn't calculated might trap it. If it is counted, then by HSE06's own states, at +1, 0 and −1, (+1/0) lies 0.24 eV above the valence-band top."], "on DD-RSH-CAM": ["Our DFT code then relaxed the perfect cell and four of the defect's structures in DD-RSH-CAM, on the same lattice. The perfect cell's atoms moved by up to 0.01 Å, which gained 0.01 eV, and the defect's structures were given the same moves beforehand. The valence-band top is the perfect cell's highest level, moved by DD-RSH-CAM's step from its k-point to the true top, and the gap of 2.3 eV is DD-RSH-CAM's by our DFT code. DD-RSH-CAM's share of exact exchange falls from 100% at short range to 12% at long range, which is the inverse of the crystal's electronic permittivity, and is half way between at 0.3 Å. In our tests DD-RSH-CAM gives Cu₂O its measured gap, but makes those of CuCl, CuBr and CuI 0.5 to 0.8 eV too wide.", "At each structure's end our DFT code searched for a lower electronic state, with the net spin held, since that search didn't finish in the perfect cell. The atoms were held in that search, so it can miss a state that is lower only once they have moved. For the states that count it found none more than 0.03 eV lower.", "With r²SCAN, VASP also relaxed the states that are stable or nearly so in a larger supercell, of 120 atoms whose images lie 12.7 Å apart, and corrected them likewise. That changed their energies by +0.10 eV at 0 and 0.00 eV at −1. DD-RSH-CAM wasn't run in that cell, and its energies at those charges are given the same changes. A still larger cell might move a level by up to as much again, either way. Any other charge takes the change of the nearest one that was repeated without a trapped carrier. Where its own hole is spread and not trapped, that state takes the change of the one without it.", "As the Fermi level rises through the gap, the defect's charge seems to go from 0 to −1. (0/−1) isn't settled, and came out 2.29 eV above the valence-band top and 0.05 eV below the conduction-band bottom. No positive state was found to be stable in the gap (but no starting structure put a second hole into the first one's distortion).", "Counting from the valence-band top, the study from r²SCAN's energies, in HSE06's gap of 2.0 eV, has (0/−1) at 0.60 eV. That puts (0/−1) 1.43 eV below HSE06's conduction-band bottom. That study's energy at a charge of 0 isn't plain r²SCAN's, whose self-interaction tends to spread a carrier. The trapped hole's energy is taken from its orbital, as calculated in the same structure without that carrier.", "At a charge of −1, it has 4 Cu at 2.08 Å. At a charge of 0, with one unpaired electron, it has 4 Cu at 1.86 to 2.25 Å.", "The defect's own relaxation in DD-RSH-CAM gained 0.18 eV at 0 and 0.13 eV at −1. With self-interaction taken out, the study in r²SCAN traps a hole 0.60 eV from the valence-band top, at a charge of 0. Methods can differ by half an eV or more on such a carrier, even on one structure.", "At a charge of +1 at least one starting structure didn't settle, or moved atoms too far out for this cell, and is left out. ", "These further numbers aren't settled. A state at a charge of +1 isn't counted, since a carrier is held only weakly or loosely, and a distortion that wasn't calculated might trap it. If it is counted, then by DD-RSH-CAM's own states, at +1, 0 and −1, the uncounted state at a charge of +1 misses being stable by 1.41 eV. The energy of so spread a hole depends on the cell. At its one k-point, the perfect crystal's highest filled level lies 0.08 eV below the valence-band top, and the hole gains up to 0.25 eV by exchange with itself."]}, "run_times": ["HSE06 single point, with a search for lower states, in our DFT code, 2 runs (54 to 55 atoms): 121 to 524 s each on 8 vCPUs (AMD EPYC, Intel Xeon).", "HSE06 relaxation, with a search for lower states, in our DFT code, 5 runs (54 to 55 atoms): 206 to 2,056 s each on 8 vCPUs (AMD EPYC, Intel Xeon).", "HSE06 band edges of the host in our DFT code (6 atoms): 7 s on 16 vCPUs (AMD EPYC).", "DD-RSH-CAM single point, with a search for lower states, in our DFT code (54 atoms): 2,464 s on 8 vCPUs (Intel Xeon).", "DD-RSH-CAM relaxation, with a search for lower states, in our DFT code, 5 runs (54 to 55 atoms): 387 to 5,316 s each on 8 vCPUs (AMD EPYC, Intel Xeon).", "DD-RSH-CAM band edges of the host in our DFT code (6 atoms): 8 s on 16 vCPUs (AMD EPYC).", "HSE06 single point of a reference in our DFT code (2 atoms): 5 s on 8 vCPUs (AMD EPYC).", "r²SCAN single point, with a search for lower states, in our DFT code, 3 runs (54 to 55 atoms): 38 to 81 s each on 8 vCPUs (AMD EPYC, Intel Xeon).", "r²SCAN single point of a reference in our DFT code (2 atoms): 5 s on 8 vCPUs (AMD EPYC)."]}